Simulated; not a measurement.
{"material": "amorphous Ti₀.₆Ta₀.₄O₂.₂ on GaN", "family": "amorphous insulators on GaN and silicon carbide", "design": {"channel": "GaN", "host": "Ti", "guest": "Ta", "share": 0.4, "nitrogen": 0}, "what": "one periodic stack of amorphous Ti₀.₆Ta₀.₄O₂.₂ and GaN(0001), with two interfaces", "formula": "Ga120Ta14Ti21H18N120O86", "method": "Quenched from the melt with the learned potential PET-MAD, and partly relaxed in r²SCAN with the channel's inner planes held. The barriers use this stack's line-up, HSE06 edges for the channel, and dielectric-dependent PBE0 edges for the vibrating glass. The channel is two mirrored halves, whose backs are capped with hydrogen and face each other across a gap.", "check_against_measurements": {"summary": "Barriers for holes were compared with 18 photoemission values from three groups, mostly of simple oxides on GaN. A change of insulator within one group's values was 0.63 eV off, against 1.03 eV for predicting no change, but among the metal oxides alone it was hardly better than predicting no change. Barriers for electrons failed the same check (1.6 eV off, no better than no change), and oxynitrides, the interface's own dipole and the other properties are unchecked.", "properties": {"barrier for holes": {"bar": "missed, with an error in a change of 0.63 eV, where 0.5 was allowed and predicting no change gives 1.03", "least_change_taken_as_resolved": "0.65 eV"}}, "failed": {"barrier for electrons": "an error in a change of 1.63 eV, against a bar of 0.50 and 1.60 for predicting no change"}}, "known_limit": "Against 12 measured cases on GaN and SiC, ten of this method's conduction edges were within about 0.8 eV, as often high as low. MgO's was about 3 eV too low, and that of an oxide of Al and Ti 1.5 eV too high. So a change in the barrier for electrons between insulators was no better than predicting none.", "caveats": ["By our own rule, a cell is partly crystallised if its cations' strongest Bragg peak is over half a perfect crystal's. Glassy ones have 0.15 to 0.4 of it, and some lie between.", "The hybrid's gaps of these glasses can miss those of real films by about 2 eV either way. Silica's is 9.9 eV against a measured 8.9 (Afanas'ev and Stesmans, 2000), and MgO's barriers on GaN are 2.3 eV for holes and 0.1 for electrons, against a measured 1.2 and 2.8 (Supardan and colleagues, 2019)."], "against_photoemission": "This very pair wasn't compared. In the check's TiO₂ on GaN, the insulator's conduction edge over the channel's valence edge is 0.53 eV above one group's measured value, and the barrier for holes is 0.34 eV above one group's measured value. This design may miss by another amount.", "quench_ps": 14.1, "partly_crystallised": false, "strongest_bragg_peak_of_the_cations": 0.237, "barriers_ev": {"electrons": 0.902, "holes": 0.923}, "r2scan_gap_at_one_k_point_ev": 2.412, "largest_force_left_ev_angstrom": 0.074, "structure_from_learned_potential": {"lattice_angstrom": [[9.567, 5.524, 0.0], [-9.567, 5.524, 0.0], [0.0, 0.0, 46.853]], "sites_fractional": [["Ga", 0.9932, 0.5056, 0.5979], ["Ga", 0.1633, 0.8376, 0.5964], ["Ga", 0.9913, 0.0029, 0.5988], ["Ga", 0.1578, 0.339, 0.5983], ["Ga", 0.3279, 0.6688, 0.5969], ["Ga", 0.326, 0.1652, 0.6005], ["Ga", 0.4824, 0.4922, 0.6025], ["Ga", 0.6594, 0.8362, 0.6011], ["Ga", 0.4987, 0.0096, 0.5973], ["Ga", 0.6619, 0.3403, 0.5974], ["Ga", 0.8313, 0.6738, 0.5959], ["Ga", 0.8265, 0.1746, 0.599], ["N", 0.1609, 0.6686, 0.5845], ["N", 0.3305, 0.0054, 0.584], ["N", 0.161, 0.1704, 0.5869], ["N", 0.3272, 0.5002, 0.5843], ["N", 0.4965, 0.8392, 0.5859], ["N", 0.4903, 0.333, 0.5861], ["N", 0.6542, 0.6636, 0.5873], ["N", 0.8238, 0.0047, 0.5857], ["N", 0.6635, 0.1749, 0.5839], ["N", 0.8288, 0.5056, 0.5836], ["N", 0.9984, 0.8408, 0.5837], ["N", 0.9923, 0.3379, 0.5842], ["Ga", 0.1658, 0.6664, 0.543], ["Ga", 0.3336, 0.0016, 0.543], ["Ga", 0.1665, 0.1671, 0.5443], ["Ga", 0.3332, 0.4994, 0.5434], ["Ga", 0.5004, 0.8343, 0.5438], ["Ga", 0.4981, 0.3334, 0.5441], ["Ga", 0.6633, 0.6655, 0.5445], ["Ga", 0.8316, 0.0006, 0.544], ["Ga", 0.6669, 0.1679, 0.5429], ["Ga", 0.833, 0.5003, 0.5426], ["Ga", 0.0002, 0.8347, 0.5426], ["Ga", 0.9989, 0.3336, 0.5431], ["N", 0.0, 0.5, 0.5297], ["N", 0.1667, 0.8333, 0.5297], ["N", 0.0, 0.0, 0.5297], ["N", 0.1667, 0.3333, 0.5297], ["N", 0.3333, 0.6667, 0.5297], ["N", 0.3333, 0.1667, 0.5297], ["N", 0.5, 0.5, 0.5297], ["N", 0.6667, 0.8333, 0.5297], ["N", 0.5, 0.0, 0.5297], ["N", 0.6667, 0.3333, 0.5297], ["N", 0.8333, 0.6667, 0.5297], ["N", 0.8333, 0.1667, 0.5297], ["Ga", 0.0, 0.5, 0.488], ["Ga", 0.1667, 0.8333, 0.488], ["Ga", 0.0, 0.0, 0.488], ["Ga", 0.1667, 0.3333, 0.488], ["Ga", 0.3333, 0.6667, 0.488], ["Ga", 0.3333, 0.1667, 0.488], ["Ga", 0.5, 0.5, 0.488], ["Ga", 0.6667, 0.8333, 0.488], ["Ga", 0.5, 0.0, 0.488], ["Ga", 0.6667, 0.3333, 0.488], ["Ga", 0.8333, 0.6667, 0.488], ["Ga", 0.8333, 0.1667, 0.488], ["N", 0.1667, 0.6667, 0.4743], ["N", 0.3333, 1.0, 0.4743], ["N", 0.1667, 0.1667, 0.4743], ["N", 0.3333, 0.5, 0.4743], ["N", 0.5, 0.8333, 0.4743], ["N", 0.5, 0.3333, 0.4743], ["N", 0.6667, 0.6667, 0.4743], ["N", 0.8333, 1.0, 0.4743], ["N", 0.6667, 0.1667, 0.4743], ["N", 0.8333, 0.5, 0.4743], ["N", 0.0, 0.8333, 0.4743], ["N", 1.0, 0.3333, 0.4743], ["Ga", 0.1667, 0.6667, 0.4325], ["Ga", 0.3333, 1.0, 0.4325], ["Ga", 0.1667, 0.1667, 0.4325], ["Ga", 0.3333, 0.5, 0.4325], ["Ga", 0.5, 0.8333, 0.4325], ["Ga", 0.5, 0.3333, 0.4325], ["Ga", 0.6667, 0.6667, 0.4325], ["Ga", 0.8333, 1.0, 0.4325], ["Ga", 0.6667, 0.1667, 0.4325], ["Ga", 0.8333, 0.5, 0.4325], ["Ga", 0.0, 0.8333, 0.4325], ["Ga", 1.0, 0.3333, 0.4325], ["N", 0.0, 0.5, 0.4189], ["N", 0.1667, 0.8333, 0.4189], ["N", 0.0, 0.0, 0.4189], ["N", 0.1667, 0.3333, 0.4189], ["N", 0.3333, 0.6667, 0.4189], ["N", 0.3333, 0.1667, 0.4189], ["N", 0.5, 0.5, 0.4189], ["N", 0.6667, 0.8333, 0.4189], ["N", 0.5, 0.0, 0.4189], ["N", 0.6667, 0.3333, 0.4189], ["N", 0.8333, 0.6667, 0.4189], ["N", 0.8333, 0.1667, 0.4189], ["Ga", 0.0, 0.5, 0.3771], ["Ga", 0.1667, 0.8333, 0.3771], ["Ga", 0.0, 0.0, 0.3771], ["Ga", 0.1667, 0.3333, 0.3771], ["Ga", 0.3333, 0.6667, 0.3771], ["Ga", 0.3333, 0.1667, 0.3771], ["Ga", 0.5, 0.5, 0.3771], ["Ga", 0.6667, 0.8333, 0.3771], ["Ga", 0.5, 0.0, 0.3771], ["Ga", 0.6667, 0.3333, 0.3771], ["Ga", 0.8333, 0.6667, 0.3771], ["Ga", 0.8333, 0.1667, 0.3771], ["N", 0.1667, 0.6667, 0.3635], ["N", 0.3333, 1.0, 0.3635], ["N", 0.1667, 0.1667, 0.3635], ["N", 0.3333, 0.5, 0.3635], ["N", 0.5, 0.8333, 0.3635], ["N", 0.5, 0.3333, 0.3635], ["N", 0.6667, 0.6667, 0.3635], ["N", 0.8333, 1.0, 0.3635], ["N", 0.6667, 0.1667, 0.3635], ["N", 0.8333, 0.5, 0.3635], ["N", 0.0, 0.8333, 0.3635], ["N", 1.0, 0.3333, 0.3635], ["H", 0.3333, 1.0, 0.3417], ["H", 0.1667, 0.1667, 0.3417], ["H", 0.3333, 0.5, 0.3417], ["H", 0.5, 0.8333, 0.3417], ["H", 0.6667, 0.6667, 0.3417], ["H", 0.6667, 0.1667, 0.3417], ["H", 0.8333, 0.5, 0.3417], ["H", 0.0, 0.8333, 0.3417], ["H", 1.0, 0.3333, 0.3417], ["Ga", 0.0037, 0.5033, 0.9993], ["Ga", 0.1672, 0.8334, 0.9991], ["Ga", 0.0042, 0.0022, 0.0012], ["Ga", 0.1662, 0.3299, 0.9976], ["Ga", 0.3373, 0.6709, 0.0012], ["Ga", 0.3364, 0.1739, 0.0002], ["Ga", 0.5072, 0.5066, 0.0016], ["Ga", 0.6709, 0.8411, 0.0001], ["Ga", 0.505, 0.0043, 0.999], ["Ga", 0.6681, 0.3375, 0.003], ["Ga", 0.8376, 0.6712, 0.0009], ["Ga", 0.8361, 0.1719, 0.0017], ["N", 0.1681, 0.6678, 0.0137], ["N", 0.3356, 0.0032, 0.0116], ["N", 0.1689, 0.1694, 0.0144], ["N", 0.3337, 0.4989, 0.0124], ["N", 0.5038, 0.8387, 0.0142], ["N", 0.5038, 0.3387, 0.0151], ["N", 0.6717, 0.6751, 0.014], ["N", 0.8387, 0.0062, 0.014], ["N", 0.6682, 0.1703, 0.0146], ["N", 0.8381, 0.5036, 0.0142], ["N", 0.0033, 0.8359, 0.0141], ["N", 0.0058, 0.3382, 0.013], ["Ga", 0.1664, 0.6667, 0.0552], ["Ga", 0.3337, 0.0003, 0.0544], ["Ga", 0.1671, 0.1675, 0.0554], ["Ga", 0.3326, 0.499, 0.0548], ["Ga", 0.5009, 0.8344, 0.0554], ["Ga", 0.5002, 0.3337, 0.0561], ["Ga", 0.6675, 0.6682, 0.0556], ["Ga", 0.8341, 0.0006, 0.0556], ["Ga", 0.6665, 0.1664, 0.0559], ["Ga", 0.8347, 0.5007, 0.0556], ["Ga", 0.0006, 0.8337, 0.0555], ["Ga", 0.0018, 0.3346, 0.055], ["N", 0.0, 0.5, 0.0691], ["N", 0.1667, 0.8333, 0.0691], ["N", 0.0, 0.0, 0.0691], ["N", 0.1667, 0.3333, 0.0691], ["N", 0.3333, 0.6667, 0.0691], ["N", 0.3333, 0.1667, 0.0691], ["N", 0.5, 0.5, 0.0691], ["N", 0.6667, 0.8333, 0.0691], ["N", 0.5, 0.0, 0.0691], ["N", 0.6667, 0.3333, 0.0691], ["N", 0.8333, 0.6667, 0.0691], ["N", 0.8333, 0.1667, 0.0691], ["Ga", 0.0, 0.5, 0.1109], ["Ga", 0.1667, 0.8333, 0.1109], ["Ga", 0.0, 0.0, 0.1109], ["Ga", 0.1667, 0.3333, 0.1109], ["Ga", 0.3333, 0.6667, 0.1109], ["Ga", 0.3333, 0.1667, 0.1109], ["Ga", 0.5, 0.5, 0.1109], ["Ga", 0.6667, 0.8333, 0.1109], ["Ga", 0.5, 0.0, 0.1109], ["Ga", 0.6667, 0.3333, 0.1109], ["Ga", 0.8333, 0.6667, 0.1109], ["Ga", 0.8333, 0.1667, 0.1109], ["N", 0.1667, 0.6667, 0.1245], ["N", 0.3333, 1.0, 0.1245], ["N", 0.1667, 0.1667, 0.1245], ["N", 0.3333, 0.5, 0.1245], ["N", 0.5, 0.8333, 0.1245], ["N", 0.5, 0.3333, 0.1245], ["N", 0.6667, 0.6667, 0.1245], ["N", 0.8333, 1.0, 0.1245], ["N", 0.6667, 0.1667, 0.1245], ["N", 0.8333, 0.5, 0.1245], ["N", 0.0, 0.8333, 0.1245], ["N", 1.0, 0.3333, 0.1245], ["Ga", 0.1667, 0.6667, 0.1663], ["Ga", 0.3333, 1.0, 0.1663], ["Ga", 0.1667, 0.1667, 0.1663], ["Ga", 0.3333, 0.5, 0.1663], ["Ga", 0.5, 0.8333, 0.1663], ["Ga", 0.5, 0.3333, 0.1663], ["Ga", 0.6667, 0.6667, 0.1663], ["Ga", 0.8333, 1.0, 0.1663], ["Ga", 0.6667, 0.1667, 0.1663], ["Ga", 0.8333, 0.5, 0.1663], ["Ga", 0.0, 0.8333, 0.1663], ["Ga", 1.0, 0.3333, 0.1663], ["N", 0.0, 0.5, 0.18], ["N", 0.1667, 0.8333, 0.18], ["N", 0.0, 0.0, 0.18], ["N", 0.1667, 0.3333, 0.18], ["N", 0.3333, 0.6667, 0.18], ["N", 0.3333, 0.1667, 0.18], ["N", 0.5, 0.5, 0.18], ["N", 0.6667, 0.8333, 0.18], ["N", 0.5, 0.0, 0.18], ["N", 0.6667, 0.3333, 0.18], ["N", 0.8333, 0.6667, 0.18], ["N", 0.8333, 0.1667, 0.18], ["Ga", 0.0, 0.5, 0.2217], ["Ga", 0.1667, 0.8333, 0.2217], ["Ga", 0.0, 0.0, 0.2217], ["Ga", 0.1667, 0.3333, 0.2217], ["Ga", 0.3333, 0.6667, 0.2217], ["Ga", 0.3333, 0.1667, 0.2217], ["Ga", 0.5, 0.5, 0.2217], ["Ga", 0.6667, 0.8333, 0.2217], ["Ga", 0.5, 0.0, 0.2217], ["Ga", 0.6667, 0.3333, 0.2217], ["Ga", 0.8333, 0.6667, 0.2217], ["Ga", 0.8333, 0.1667, 0.2217], ["N", 0.1667, 0.6667, 0.2354], ["N", 0.3333, 1.0, 0.2354], ["N", 0.1667, 0.1667, 0.2354], ["N", 0.3333, 0.5, 0.2354], ["N", 0.5, 0.8333, 0.2354], ["N", 0.5, 0.3333, 0.2354], ["N", 0.6667, 0.6667, 0.2354], ["N", 0.8333, 1.0, 0.2354], ["N", 0.6667, 0.1667, 0.2354], ["N", 0.8333, 0.5, 0.2354], ["N", 0.0, 0.8333, 0.2354], ["N", 1.0, 0.3333, 0.2354], ["H", 0.3333, 1.0, 0.2572], ["H", 0.1667, 0.1667, 0.2572], ["H", 0.3333, 0.5, 0.2572], ["H", 0.5, 0.8333, 0.2572], ["H", 0.6667, 0.6667, 0.2572], ["H", 0.6667, 0.1667, 0.2572], ["H", 0.8333, 0.5, 0.2572], ["H", 0.0, 0.8333, 0.2572], ["H", 1.0, 0.3333, 0.2572], ["O", 0.5175, 0.0635, 0.6355], ["Ti", 0.8112, 0.5224, 0.6563], ["O", 0.3536, 0.2336, 0.9635], ["O", 0.932, 0.4809, 0.805], ["O", 0.2951, 0.1645, 0.7053], ["O", 0.5512, 0.6579, 0.7457], ["O", 0.3787, 0.6209, 0.833], ["O", 0.9638, 0.5132, 0.6377], ["O", 0.9454, 0.2494, 0.6894], ["O", 0.7316, 0.0268, 0.8751], ["O", 0.936, 0.6259, 0.6969], ["O", 0.1841, 0.6596, 0.9152], ["O", 0.4082, 0.1793, 0.8068], ["Ta", 0.6854, 0.5388, 0.9355], ["O", 0.2858, 0.9091, 0.8045], ["Ti", 0.8654, 0.7062, 0.8819], ["O", 0.6636, 0.0434, 0.6817], ["O", 0.3158, 0.1407, 0.6409], ["Ti", 0.6627, 0.1796, 0.6634], ["O", 0.2111, 0.9003, 0.6929], ["O", 0.3637, 0.5306, 0.921], ["Ti", 0.289, 0.4292, 0.8282], ["O", 0.0095, 0.7654, 0.9053], ["O", 0.4057, 0.4311, 0.6403], ["Ti", 0.3019, 0.5192, 0.6613], ["Ti", 0.7846, 0.4546, 0.7207], ["Ti", 0.2484, 0.9472, 0.7682], ["O", 0.3074, 0.341, 0.8585], ["O", 0.206, 0.8581, 0.6343], ["O", 0.4047, 0.4419, 0.7956], ["O", 0.573, 0.1797, 0.8539], ["Ta", 0.9764, 0.2013, 0.8163], ["Ta", 0.9854, 0.5137, 0.8425], ["O", 0.518, 0.4117, 0.6946], ["Ta", 0.0377, 0.8039, 0.7121], ["O", 0.8655, 0.6996, 0.6348], ["O", 0.0438, 0.1641, 0.7336], ["Ti", 0.5718, 0.522, 0.7686], ["O", 0.5209, 0.8544, 0.9149], ["Ta", 0.335, 0.9661, 0.6614], ["O", 0.8285, 0.2012, 0.9625], ["Ti", 0.3567, 0.6877, 0.9262], ["O", 0.4027, 0.8467, 0.6698], ["Ta", 0.3663, 0.3695, 0.9373], ["O", 0.1015, 0.4004, 0.8317], ["O", 0.9174, 0.4972, 0.7472], ["O", 0.5333, 0.5209, 0.9619], ["Ti", 0.1882, 0.1661, 0.8739], ["O", 0.8487, 0.8439, 0.8645], ["Ti", 0.5732, 0.8289, 0.7556], ["O", 0.6967, 0.5517, 0.7322], ["Ti", 0.882, 0.0028, 0.8813], ["O", 0.1398, 0.8003, 0.7466], ["O", 0.1341, 0.4458, 0.7391], ["Ti", 0.6027, 0.6107, 0.7041], ["O", 0.9732, 0.2863, 0.7811], ["O", 0.4517, 0.6269, 0.6873], ["O", 0.1562, 0.3025, 0.9576], ["O", 0.1371, 0.7966, 0.9608], ["Ta", 0.3707, 0.2776, 0.6727], ["O", 0.713, 0.6612, 0.9064], ["O", 0.8091, 0.1782, 0.8303], ["O", 0.1414, 0.4951, 0.6818], ["Ti", 0.1011, 0.322, 0.71], ["Ta", 0.9503, 0.0113, 0.7576], ["O", 0.2043, 0.6257, 0.7868], ["Ta", 0.3341, 0.7492, 0.8173], ["O", 0.2393, 0.335, 0.6837], ["O", 0.4824, 0.8234, 0.7883], ["O", 0.404, 0.0487, 0.7472], ["O", 0.5454, 0.0279, 0.9605], ["O", 0.6695, 0.3882, 0.636], ["Ti", 0.9897, 0.3721, 0.6589], ["O", 0.6508, 0.2825, 0.7294], ["O", 0.9485, 0.9746, 0.6364], ["Ti", 0.3182, 0.2453, 0.7859], ["O", 0.8676, 0.0649, 0.9213], ["Ti", 0.0487, 0.6731, 0.9339], ["O", 0.2291, 0.2463, 0.9103], ["O", 0.6745, 0.3527, 0.9621], ["O", 0.7136, 0.1947, 0.9125], ["O", 0.8819, 0.5979, 0.8548], ["O", 0.1721, 0.0638, 0.7696], ["Ta", 0.8065, 0.3364, 0.9406], ["O", 0.8155, 0.2221, 0.6371], ["O", 0.6898, 0.886, 0.9619], ["O", 0.7202, 0.6195, 0.6743], ["O", 0.9678, 0.8905, 0.6875], ["Ta", 0.8224, 0.8249, 0.6594], ["O", 0.0244, 0.0091, 0.9621], ["Ta", 0.6619, 0.9976, 0.9362], ["O", 0.5196, 0.383, 0.9171], ["O", 0.6648, 0.8263, 0.6406], ["O", 0.8269, 0.4967, 0.9177], ["O", 0.8256, 0.6552, 0.9619], ["O", 0.488, 0.1593, 0.6815], ["Ti", 0.0504, 0.1253, 0.935], ["O", 0.3516, 0.6958, 0.9631], ["O", 0.119, 0.3615, 0.6361], ["O", 0.0484, 0.0274, 0.9], ["Ti", 0.4593, 0.2024, 0.726], ["O", 0.935, 0.0304, 0.7978], ["O", 0.9413, 0.8536, 0.7419], ["Ti", 0.7378, 0.1905, 0.8668], ["O", 0.0185, 0.14, 0.8563], ["O", 0.6966, 0.5856, 0.7918], ["Ta", 0.0426, 0.4765, 0.7706], ["O", 0.9815, 0.4916, 0.9585], ["O", 0.7033, 0.8127, 0.6952], ["Ta", 0.4001, 0.0576, 0.8373], ["O", 0.1787, 0.2448, 0.8086], ["O", 0.5007, 0.8614, 0.7242], ["O", 0.8942, 0.3641, 0.8704], ["O", 0.7601, 0.9571, 0.7538], ["O", 0.3284, 0.6397, 0.6348], ["O", 0.7901, 0.3738, 0.6815], ["O", 0.4239, 0.9016, 0.8445], ["Ti", 0.5508, 0.8494, 0.6882], ["O", 0.4423, 0.3186, 0.754], ["O", 0.2677, 0.0626, 0.8608], ["O", 0.1628, 0.6698, 0.842]]}, "structure_after_r2scan": {"lattice_angstrom": [[9.567, 5.524, 0.0], [-9.567, 5.524, 0.0], [0.0, 0.0, 46.853]], "sites_fractional": [["Ga", 0.9968, 0.5019, 0.5979], ["Ga", 0.1671, 0.8344, 0.597], ["Ga", 0.9949, 0.9992, 0.5992], ["Ga", 0.1615, 0.3352, 0.5983], ["Ga", 0.3312, 0.6649, 0.5974], ["Ga", 0.3297, 0.1617, 0.6008], ["Ga", 0.4859, 0.4884, 0.6022], ["Ga", 0.6635, 0.8313, 0.6017], ["Ga", 0.5025, 0.0059, 0.5972], ["Ga", 0.6649, 0.3368, 0.5974], ["Ga", 0.8344, 0.67, 0.5956], ["Ga", 0.8305, 0.1711, 0.5989], ["N", 0.1646, 0.6657, 0.5847], ["N", 0.334, 0.0023, 0.5842], ["N", 0.1644, 0.1668, 0.587], ["N", 0.3303, 0.4969, 0.5843], ["N", 0.5003, 0.8352, 0.5862], ["N", 0.4937, 0.3295, 0.586], ["N", 0.6579, 0.6605, 0.587], ["N", 0.8275, 0.0009, 0.5861], ["N", 0.6672, 0.1721, 0.584], ["N", 0.832, 0.5019, 0.5837], ["N", 0.0023, 0.8379, 0.5839], ["N", 0.9959, 0.335, 0.5843], ["Ga", 0.1663, 0.6662, 0.5432], ["Ga", 0.3338, 0.0012, 0.5432], ["Ga", 0.1668, 0.1667, 0.5443], ["Ga", 0.3335, 0.4991, 0.5434], ["Ga", 0.5009, 0.8338, 0.5439], ["Ga", 0.4985, 0.333, 0.5441], ["Ga", 0.6638, 0.6653, 0.5444], ["Ga", 0.832, 1.0, 0.5442], ["Ga", 0.6673, 0.1677, 0.543], ["Ga", 0.8334, 0.4999, 0.5427], ["Ga", 0.0009, 0.8346, 0.5428], ["Ga", 0.9994, 0.3334, 0.5432], ["N", 0.0, 0.5, 0.5297], ["N", 0.1667, 0.8333, 0.5297], ["N", 0.0, 0.0, 0.5297], ["N", 0.1667, 0.3333, 0.5297], ["N", 0.3333, 0.6667, 0.5297], ["N", 0.3333, 0.1667, 0.5297], ["N", 0.5, 0.5, 0.5297], ["N", 0.6667, 0.8333, 0.5297], ["N", 0.5, 0.0, 0.5297], ["N", 0.6667, 0.3333, 0.5297], ["N", 0.8333, 0.6667, 0.5297], ["N", 0.8333, 0.1667, 0.5297], ["Ga", 0.0, 0.5, 0.488], ["Ga", 0.1667, 0.8333, 0.488], ["Ga", 0.0, 0.0, 0.488], ["Ga", 0.1667, 0.3333, 0.488], ["Ga", 0.3333, 0.6667, 0.488], ["Ga", 0.3333, 0.1667, 0.488], ["Ga", 0.5, 0.5, 0.488], ["Ga", 0.6667, 0.8333, 0.488], ["Ga", 0.5, 0.0, 0.488], ["Ga", 0.6667, 0.3333, 0.488], ["Ga", 0.8333, 0.6667, 0.488], ["Ga", 0.8333, 0.1667, 0.488], ["N", 0.1667, 0.6667, 0.4743], ["N", 0.3333, 1.0, 0.4743], ["N", 0.1667, 0.1667, 0.4743], ["N", 0.3333, 0.5, 0.4743], ["N", 0.5, 0.8333, 0.4743], ["N", 0.5, 0.3333, 0.4743], ["N", 0.6667, 0.6667, 0.4743], ["N", 0.8333, 1.0, 0.4743], ["N", 0.6667, 0.1667, 0.4743], ["N", 0.8333, 0.5, 0.4743], ["N", 0.0, 0.8333, 0.4743], ["N", 1.0, 0.3333, 0.4743], ["Ga", 0.1667, 0.6667, 0.4325], ["Ga", 0.3333, 1.0, 0.4325], ["Ga", 0.1667, 0.1667, 0.4325], ["Ga", 0.3333, 0.5, 0.4325], ["Ga", 0.5, 0.8333, 0.4325], ["Ga", 0.5, 0.3333, 0.4325], ["Ga", 0.6667, 0.6667, 0.4325], ["Ga", 0.8333, 1.0, 0.4325], ["Ga", 0.6667, 0.1667, 0.4325], ["Ga", 0.8333, 0.5, 0.4325], ["Ga", 0.0, 0.8333, 0.4325], ["Ga", 1.0, 0.3333, 0.4325], ["N", 0.0, 0.5, 0.4189], ["N", 0.1667, 0.8333, 0.4189], ["N", 0.0, 0.0, 0.4189], ["N", 0.1667, 0.3333, 0.4189], ["N", 0.3333, 0.6667, 0.4189], ["N", 0.3333, 0.1667, 0.4189], ["N", 0.5, 0.5, 0.4189], ["N", 0.6667, 0.8333, 0.4189], ["N", 0.5, 0.0, 0.4189], ["N", 0.6667, 0.3333, 0.4189], ["N", 0.8333, 0.6667, 0.4189], ["N", 0.8333, 0.1667, 0.4189], ["Ga", 0.0, 0.5, 0.3771], ["Ga", 0.1667, 0.8333, 0.3771], ["Ga", 0.0, 0.0, 0.3771], ["Ga", 0.1667, 0.3333, 0.3771], ["Ga", 0.3333, 0.6667, 0.3771], ["Ga", 0.3333, 0.1667, 0.3771], ["Ga", 0.5, 0.5, 0.3771], ["Ga", 0.6667, 0.8333, 0.3771], ["Ga", 0.5, 0.0, 0.3771], ["Ga", 0.6667, 0.3333, 0.3771], ["Ga", 0.8333, 0.6667, 0.3771], ["Ga", 0.8333, 0.1667, 0.3771], ["N", 0.1667, 0.6667, 0.3635], ["N", 0.3333, 1.0, 0.3635], ["N", 0.1667, 0.1667, 0.3635], ["N", 0.3333, 0.5, 0.3635], ["N", 0.5, 0.8333, 0.3635], ["N", 0.5, 0.3333, 0.3635], ["N", 0.6667, 0.6667, 0.3635], ["N", 0.8333, 1.0, 0.3635], ["N", 0.6667, 0.1667, 0.3635], ["N", 0.8333, 0.5, 0.3635], ["N", 0.0, 0.8333, 0.3635], ["N", 1.0, 0.3333, 0.3635], ["H", 0.3333, 1.0, 0.3417], ["H", 0.1667, 0.1667, 0.3417], ["H", 0.3333, 0.5, 0.3417], ["H", 0.5, 0.8333, 0.3417], ["H", 0.6667, 0.6667, 0.3417], ["H", 0.6667, 0.1667, 0.3417], ["H", 0.8333, 0.5, 0.3417], ["H", 0.0, 0.8333, 0.3417], ["H", 1.0, 0.3333, 0.3417], ["Ga", 0.0025, 0.4986, 0.9994], ["Ga", 0.166, 0.8291, 0.9991], ["Ga", 0.0034, 0.9982, 0.0017], ["Ga", 0.1654, 0.3252, 0.9975], ["Ga", 0.3364, 0.6668, 0.0012], ["Ga", 0.3355, 0.1691, 0.0002], ["Ga", 0.5062, 0.5024, 0.0013], ["Ga", 0.6704, 0.8368, 0.0001], ["Ga", 0.5048, 0.9998, 0.9987], ["Ga", 0.6678, 0.3328, 0.0025], ["Ga", 0.8363, 0.6665, 0.0005], ["Ga", 0.8357, 0.1678, 0.0016], ["N", 0.1673, 0.6636, 0.0138], ["N", 0.3353, 0.9989, 0.0116], ["N", 0.1686, 0.1657, 0.0145], ["N", 0.3332, 0.495, 0.0124], ["N", 0.5033, 0.8347, 0.0141], ["N", 0.5038, 0.3349, 0.0148], ["N", 0.6709, 0.6707, 0.0138], ["N", 0.8376, 0.0024, 0.0141], ["N", 0.6678, 0.1665, 0.0145], ["N", 0.8369, 0.4993, 0.0141], ["N", 0.002, 0.831, 0.0141], ["N", 0.0054, 0.3343, 0.0131], ["Ga", 0.1663, 0.6661, 0.0552], ["Ga", 0.3337, 0.9997, 0.0544], ["Ga", 0.167, 0.1673, 0.0555], ["Ga", 0.3324, 0.4984, 0.0547], ["Ga", 0.5008, 0.8341, 0.0554], ["Ga", 0.5003, 0.3334, 0.0559], ["Ga", 0.6675, 0.6677, 0.0554], ["Ga", 0.8339, 0.0002, 0.0556], ["Ga", 0.6663, 0.1662, 0.0558], ["Ga", 0.8344, 0.5002, 0.0555], ["Ga", 0.0004, 0.8329, 0.0555], ["Ga", 0.0017, 0.3341, 0.055], ["N", 0.0, 0.5, 0.0691], ["N", 0.1667, 0.8333, 0.0691], ["N", 0.0, 0.0, 0.0691], ["N", 0.1667, 0.3333, 0.0691], ["N", 0.3333, 0.6667, 0.0691], ["N", 0.3333, 0.1667, 0.0691], ["N", 0.5, 0.5, 0.0691], ["N", 0.6667, 0.8333, 0.0691], ["N", 0.5, 0.0, 0.0691], ["N", 0.6667, 0.3333, 0.0691], ["N", 0.8333, 0.6667, 0.0691], ["N", 0.8333, 0.1667, 0.0691], ["Ga", 0.0, 0.5, 0.1109], ["Ga", 0.1667, 0.8333, 0.1109], ["Ga", 0.0, 0.0, 0.1109], ["Ga", 0.1667, 0.3333, 0.1109], ["Ga", 0.3333, 0.6667, 0.1109], ["Ga", 0.3333, 0.1667, 0.1109], ["Ga", 0.5, 0.5, 0.1109], ["Ga", 0.6667, 0.8333, 0.1109], ["Ga", 0.5, 0.0, 0.1109], ["Ga", 0.6667, 0.3333, 0.1109], ["Ga", 0.8333, 0.6667, 0.1109], ["Ga", 0.8333, 0.1667, 0.1109], ["N", 0.1667, 0.6667, 0.1245], ["N", 0.3333, 1.0, 0.1245], ["N", 0.1667, 0.1667, 0.1245], ["N", 0.3333, 0.5, 0.1245], ["N", 0.5, 0.8333, 0.1245], ["N", 0.5, 0.3333, 0.1245], ["N", 0.6667, 0.6667, 0.1245], ["N", 0.8333, 1.0, 0.1245], ["N", 0.6667, 0.1667, 0.1245], ["N", 0.8333, 0.5, 0.1245], ["N", 0.0, 0.8333, 0.1245], ["N", 1.0, 0.3333, 0.1245], ["Ga", 0.1667, 0.6667, 0.1663], ["Ga", 0.3333, 1.0, 0.1663], ["Ga", 0.1667, 0.1667, 0.1663], ["Ga", 0.3333, 0.5, 0.1663], ["Ga", 0.5, 0.8333, 0.1663], ["Ga", 0.5, 0.3333, 0.1663], ["Ga", 0.6667, 0.6667, 0.1663], ["Ga", 0.8333, 1.0, 0.1663], ["Ga", 0.6667, 0.1667, 0.1663], ["Ga", 0.8333, 0.5, 0.1663], ["Ga", 0.0, 0.8333, 0.1663], ["Ga", 1.0, 0.3333, 0.1663], ["N", 0.0, 0.5, 0.18], ["N", 0.1667, 0.8333, 0.18], ["N", 0.0, 0.0, 0.18], ["N", 0.1667, 0.3333, 0.18], ["N", 0.3333, 0.6667, 0.18], ["N", 0.3333, 0.1667, 0.18], ["N", 0.5, 0.5, 0.18], ["N", 0.6667, 0.8333, 0.18], ["N", 0.5, 0.0, 0.18], ["N", 0.6667, 0.3333, 0.18], ["N", 0.8333, 0.6667, 0.18], ["N", 0.8333, 0.1667, 0.18], ["Ga", 0.0, 0.5, 0.2217], ["Ga", 0.1667, 0.8333, 0.2217], ["Ga", 0.0, 0.0, 0.2217], ["Ga", 0.1667, 0.3333, 0.2217], ["Ga", 0.3333, 0.6667, 0.2217], ["Ga", 0.3333, 0.1667, 0.2217], ["Ga", 0.5, 0.5, 0.2217], ["Ga", 0.6667, 0.8333, 0.2217], ["Ga", 0.5, 0.0, 0.2217], ["Ga", 0.6667, 0.3333, 0.2217], ["Ga", 0.8333, 0.6667, 0.2217], ["Ga", 0.8333, 0.1667, 0.2217], ["N", 0.1667, 0.6667, 0.2354], ["N", 0.3333, 1.0, 0.2354], ["N", 0.1667, 0.1667, 0.2354], ["N", 0.3333, 0.5, 0.2354], ["N", 0.5, 0.8333, 0.2354], ["N", 0.5, 0.3333, 0.2354], ["N", 0.6667, 0.6667, 0.2354], ["N", 0.8333, 1.0, 0.2354], ["N", 0.6667, 0.1667, 0.2354], ["N", 0.8333, 0.5, 0.2354], ["N", 0.0, 0.8333, 0.2354], ["N", 1.0, 0.3333, 0.2354], ["H", 0.3333, 1.0, 0.2572], ["H", 0.1667, 0.1667, 0.2572], ["H", 0.3333, 0.5, 0.2572], ["H", 0.5, 0.8333, 0.2572], ["H", 0.6667, 0.6667, 0.2572], ["H", 0.6667, 0.1667, 0.2572], ["H", 0.8333, 0.5, 0.2572], ["H", 0.0, 0.8333, 0.2572], ["H", 1.0, 0.3333, 0.2572], ["O", 0.5269, 0.0499, 0.6358], ["Ti", 0.8184, 0.5091, 0.6564], ["O", 0.3493, 0.2184, 0.9631], ["O", 0.9506, 0.461, 0.807], ["O", 0.3097, 0.1554, 0.7069], ["O", 0.5648, 0.6393, 0.7456], ["O", 0.3954, 0.5975, 0.833], ["O", 0.9724, 0.5039, 0.6378], ["O", 0.9563, 0.2392, 0.6899], ["O", 0.7403, 0.005, 0.8752], ["O", 0.953, 0.6086, 0.6984], ["O", 0.1801, 0.6436, 0.9154], ["O", 0.4197, 0.1544, 0.8081], ["Ta", 0.6818, 0.5222, 0.9355], ["O", 0.2971, 0.8849, 0.8057], ["Ti", 0.8653, 0.6769, 0.8824], ["O", 0.6744, 0.0313, 0.6818], ["O", 0.3273, 0.1328, 0.6409], ["Ti", 0.6743, 0.1675, 0.6632], ["O", 0.2275, 0.89, 0.6938], ["O", 0.3604, 0.5171, 0.9209], ["Ti", 0.3056, 0.4055, 0.8289], ["O", 0.0068, 0.7499, 0.9062], ["O", 0.4141, 0.4239, 0.64], ["Ti", 0.3153, 0.5092, 0.6608], ["Ti", 0.7983, 0.4376, 0.721], ["Ti", 0.2595, 0.9237, 0.7692], ["O", 0.3194, 0.311, 0.8585], ["O", 0.2147, 0.8483, 0.6347], ["O", 0.428, 0.4198, 0.7968], ["O", 0.5832, 0.1565, 0.8545], ["Ta", 0.9928, 0.1827, 0.8166], ["Ta", 0.0035, 0.4911, 0.8443], ["O", 0.5293, 0.4054, 0.6933], ["Ta", 0.0532, 0.7886, 0.7125], ["O", 0.87, 0.687, 0.6344], ["O", 0.059, 0.1491, 0.7336], ["Ti", 0.5889, 0.5038, 0.7687], ["O", 0.5188, 0.8404, 0.9148], ["Ta", 0.3474, 0.9534, 0.6614], ["O", 0.8304, 0.1904, 0.9623], ["Ti", 0.3539, 0.6743, 0.926], ["O", 0.414, 0.8341, 0.6702], ["Ta", 0.3621, 0.3554, 0.9371], ["O", 0.1174, 0.3756, 0.8339], ["O", 0.9229, 0.4741, 0.7491], ["O", 0.5293, 0.5073, 0.9617], ["Ti", 0.1965, 0.1399, 0.8749], ["O", 0.858, 0.8194, 0.8647], ["Ti", 0.5888, 0.8116, 0.7557], ["O", 0.7075, 0.5314, 0.7321], ["Ti", 0.8899, 0.978, 0.8813], ["O", 0.1506, 0.7777, 0.7473], ["O", 0.1461, 0.4305, 0.7394], ["Ti", 0.6156, 0.5982, 0.7045], ["O", 0.9888, 0.2688, 0.7816], ["O", 0.4653, 0.6161, 0.6871], ["O", 0.1561, 0.2927, 0.9576], ["O", 0.135, 0.7849, 0.9612], ["Ta", 0.3809, 0.2648, 0.6734], ["O", 0.7109, 0.643, 0.9062], ["O", 0.8254, 0.1609, 0.8306], ["O", 0.1538, 0.4849, 0.6821], ["Ti", 0.1116, 0.3064, 0.7103], ["Ta", 0.9671, 0.9963, 0.7578], ["O", 0.2178, 0.6062, 0.7876], ["Ta", 0.3505, 0.7267, 0.8178], ["O", 0.2489, 0.3211, 0.6837], ["O", 0.497, 0.8022, 0.7885], ["O", 0.4155, 0.0236, 0.7479], ["O", 0.5471, 0.0157, 0.9603], ["O", 0.6757, 0.3743, 0.6366], ["Ti", 0.003, 0.367, 0.6597], ["O", 0.6614, 0.2634, 0.7283], ["O", 0.9595, 0.9669, 0.6371], ["Ti", 0.3373, 0.2253, 0.7862], ["O", 0.8695, 0.0477, 0.9212], ["Ti", 0.0477, 0.6592, 0.9347], ["O", 0.2267, 0.2328, 0.9101], ["O", 0.6753, 0.3382, 0.9615], ["O", 0.7155, 0.1759, 0.9124], ["O", 0.8982, 0.5743, 0.8563], ["O", 0.1874, 0.0436, 0.77], ["Ta", 0.8079, 0.3227, 0.9397], ["O", 0.8246, 0.2116, 0.6375], ["O", 0.6901, 0.8727, 0.9617], ["O", 0.7393, 0.6093, 0.6757], ["O", 0.9798, 0.8711, 0.6875], ["Ta", 0.8352, 0.814, 0.6595], ["O", 0.021, 0.9976, 0.9628], ["Ta", 0.6613, 0.9833, 0.9358], ["O", 0.5158, 0.3676, 0.9172], ["O", 0.6743, 0.8133, 0.6411], ["O", 0.8248, 0.4822, 0.9171], ["O", 0.822, 0.6407, 0.9618], ["O", 0.4956, 0.1462, 0.6817], ["Ti", 0.0495, 0.1114, 0.9351], ["O", 0.3493, 0.6844, 0.963], ["O", 0.1291, 0.3532, 0.6365], ["O", 0.0526, 0.0069, 0.9015], ["Ti", 0.4695, 0.1765, 0.7264], ["O", 0.9511, 0.0115, 0.7982], ["O", 0.9568, 0.838, 0.7423], ["Ti", 0.7503, 0.1694, 0.8665], ["O", 0.0303, 0.1116, 0.856], ["O", 0.7179, 0.5713, 0.7909], ["Ta", 0.055, 0.4585, 0.7712], ["O", 0.9789, 0.4802, 0.9588], ["O", 0.7164, 0.8, 0.6953], ["Ta", 0.4089, 0.0316, 0.8384], ["O", 0.1949, 0.2309, 0.8072], ["O", 0.516, 0.8445, 0.7244], ["O", 0.9091, 0.3405, 0.8726], ["O", 0.7759, 0.9399, 0.7541], ["O", 0.3368, 0.6316, 0.6351], ["O", 0.8018, 0.3614, 0.6811], ["O", 0.44, 0.8791, 0.845], ["Ti", 0.5638, 0.8363, 0.688], ["O", 0.4596, 0.2974, 0.7547], ["O", 0.2766, 0.0342, 0.8628], ["O", 0.1814, 0.6457, 0.8436]]}, "definitions": "The barrier for holes is the channel's valence edge less the insulator's, and that for electrons is the insulator's conduction edge less the channel's. By our own rule, the glass's valence edge passes over one filled level for every 20 anions, which in oxides usually puts it 0.2 to 0.7 eV under the highest, and with nitrogen can put it further. Its conduction edge passes over up to as many empty levels that are spread over fewer than ten atoms.", "run_times": ["r²SCAN and HSE06 on the channel's crystal (4 atoms): 11 s on 16 vCPUs (Intel Xeon).", "melt, quench and vibrations of the glass with PET-MAD, 6 runs (96 atoms): 2,387 to 5,076 s each on 4 vCPUs (AMD EPYC).", "r²SCAN relaxation of the glass in the DFT code, 6 runs (96 atoms): 138 to 1,057 s each on 16 vCPUs (AMD EPYC, Intel Xeon).", "levels of the glass in the DFT code, once with HSE06 and twice with dielectric-dependent PBE0, 6 runs (96 atoms): 223 to 655 s each on 16 vCPUs (AMD EPYC, Intel Xeon).", "melt and quench of the insulator on the channel with PET-MAD, 10 runs (289 atoms): 790 to 1,932 s each on 16 vCPUs (AMD EPYC, Intel Xeon).", "r²SCAN relaxation of the stack in the DFT code, 10 runs (379 atoms): 419 to 1,369 s each on 16 vCPUs (AMD EPYC, Intel Xeon)."]}